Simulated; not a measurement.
{"material": "AlN with Mg on 8.33% of the cation sites and V on 4.17% of the cation sites, stress-free", "series": ["AlN with 4 Mg on cation sites and 2 X on cation sites, in a cell of 48 formula units, stress-free: the element X changes", "AlN with 2n Mg on cation sites and n V on cation sites, in a cell of 48 formula units, stress-free: the number n changes", "AlN with 4 X on cation sites and 2 V on cation sites, in a cell of 48 formula units, stress-free: the element X changes"], "method": "Plane-wave PAW DFT in our DFT code, with static nuclei, in a neutral periodic cell of 48 formula units, Al42Mg4V2N48. Structures were searched with the learned potential PET-MAD, which also proposed the steps, and relaxed on r²SCAN+rVV10's forces at the k-point (¼, ¼, ¼). Values in r²SCAN, PBEsol and LDA are each relaxed again in that functional, on its own lattice, and HSE06's are single points on the r²SCAN+rVV10 structures. Energies, gaps and charges are taken on four k-points that include Γ, after a search for lower electronic states, which also tries spin in the main method, and in the others if the gap is narrow. A gap is between the last filled and the first empty level there, a defect's included. The smooth cutoff is centred at 570 eV, or 510 eV in HSE06. The cell's size and c/a are free, and it keeps its hexagonal or cubic shape. The cations are in one fixed quasi-random arrangement. Coordinations are Hoppe's effective ones, with their weighted bond lengths. The layered structure is the wurtzite's own cell, relaxed with each column's mean buckling held at zero, so it needn't be a minimum. Rock salt and zinc blende have a quasi-random arrangement of their own. Two cells' levels are lined up by the mean electrostatic potential at their N atoms. There is no vibrational, surface or interface energy.", "known_errors": ["The checks against measurements give mean differences, for r²SCAN+rVV10 unless another method is named. Our marks were set beforehand. A value's is in brackets, and changes between compositions or stresses have to be within 50% of their size, with 80% going the right way.", "The lattice constant a, against AlScN and GaScN films: 0.8% off on 13 values (mark 1%); the changes are 31% off; 9 of 9 go the right way. This met our marks.", "The ratio c/a, against AlScN, AlBN, GaScN and ZnMgO films: 0.9% off on 20 values (mark 1.5%); the changes are 33% off; 12 of 12 go the right way. This met our marks.", "The HSE06 gap, against AlScN, AlBN, AlYN and ZnMgO films: 12% off on 13 values (mark 10%); the changes are 39% off; 7 of 8 go the right way. This missed our marks.", "The dopant's share past which rock salt is lower than wurtzite, against where it first appears in films: 33% off on 4 values (mark 25%). This missed our marks. It's 49% against 35 to 40% in AlScN, 37% against 58% in ZnMgO, and 19% against 30% in AlCrN.", "Other dopants weren't checked, nor the effects of vacancies or strain.", "VASP's r²SCAN+rVV10 differs by 1% on 7 energies (of 339 meV per formula unit on average).", "In undoped crystals, on 33 energies (of 350 meV per formula unit on average), the differences from the RPA are 3% for r²SCAN+rVV10, 5% for r²SCAN, 9% for PBEsol, 6% for LDA and 4% for HSE06.", "A doped cell's stress-free phases are searched twice, the second time harder. So a lower form may remain.", "Another quasi-random arrangement of the dopants changed 36 energies between phases by 5% on average, and 27 meV per formula unit at most."], "energy_over_the_wurtzite_phase_meV_per_formula_unit": {"layered hexagonal (held flat)": {"r²SCAN+rVV10": 165.6, "r²SCAN": 176.0, "PBEsol": 134.6, "LDA": 128.1, "HSE06": 168.9, "methods_agree_on_the_sign": "yes"}, "rock salt": {"r²SCAN+rVV10": 260.8, "r²SCAN": 302.9, "PBEsol": 174.5, "LDA": 156.0, "HSE06": 264.3, "methods_agree_on_the_sign": "yes"}, "zinc blende": {"r²SCAN+rVV10": 91.2, "r²SCAN": 91.5, "PBEsol": 84.6, "LDA": 86.3, "HSE06": 96.1, "methods_agree_on_the_sign": "yes"}}, "lowest_of_these": {"r²SCAN+rVV10": "wurtzite", "r²SCAN": "wurtzite", "PBEsol": "wurtzite", "LDA": "wurtzite", "HSE06": "wurtzite"}, "changes": {"from": "AlN, stress-free", "the layered hexagonal (held flat) phase's energy over the wurtzite phase's, in meV per formula unit": {"r²SCAN+rVV10": -51.8, "r²SCAN": -51.4, "PBEsol": -50.1, "LDA": -53.1, "HSE06": -47.0, "methods_agree_on_the_sign": "yes"}, "the rock salt phase's energy over the wurtzite phase's, in meV per formula unit": {"r²SCAN+rVV10": -40.1, "r²SCAN": -39.3, "PBEsol": -34.2, "LDA": -38.0, "HSE06": -26.1, "methods_agree_on_the_sign": "yes"}, "the zinc blende phase's energy over the wurtzite phase's, in meV per formula unit": {"r²SCAN+rVV10": 43.3, "r²SCAN": 43.2, "PBEsol": 40.1, "LDA": 41.2, "HSE06": 43.8, "methods_agree_on_the_sign": "yes"}, "the wurtzite phase's gap, in eV": {"r²SCAN+rVV10": -3.04, "r²SCAN": -3.05, "PBEsol": -2.53, "LDA": -2.85, "HSE06": -2.78, "methods_agree_on_the_sign": "yes"}, "the wurtzite phase's last filled and first empty levels, in eV": {"HSE06": [0.36, -2.42]}}, "phases": {"wurtzite": {"search": "PET-MAD relaxed 51 starts, of which 51 kept this phase, and r²SCAN+rVV10 refined 2.", "r²SCAN+rVV10": {"a_A": 3.129, "c_A": 4.989, "c_over_a": 1.594, "mean_u": 0.3828, "least_and_most_buckling_of_a_column_A": [0.49, 0.63], "volume_per_cation_site_A3": 21.15, "by_element": {"Al": {"coordination": 4.0, "bond_A": 1.889, "bader_charge_e": 2.5}, "Mg": {"coordination": 4.0, "bond_A": 2.034, "bader_charge_e": 1.69}, "V": {"coordination": 3.9, "bond_A": 1.816, "bader_charge_e": 2.01}, "N": {"coordination": 3.9, "bond_A": 1.893, "bader_charge_e": -2.41}}}, "r²SCAN": {"a_A": 3.133, "c_A": 4.996}, "PBEsol": {"a_A": 3.138, "c_A": 4.997}, "LDA": {"a_A": 3.113, "c_A": 4.956}, "gap_eV": {"r²SCAN+rVV10": 1.85, "r²SCAN": 1.85, "PBEsol": 1.58, "LDA": 1.57, "HSE06": 2.85}}, "layered hexagonal (held flat)": {"r²SCAN+rVV10": {"a_A": 3.311, "c_A": 4.156, "c_over_a": 1.255, "mean_u": 0.5, "least_and_most_buckling_of_a_column_A": [0.0, 0.0], "volume_per_cation_site_A3": 19.73, "by_element": {"Al": {"coordination": 4.7, "bond_A": 1.946, "bader_charge_e": 2.53}, "Mg": {"coordination": 4.9, "bond_A": 2.073, "bader_charge_e": 1.71}, "V": {"coordination": 4.2, "bond_A": 1.872, "bader_charge_e": 2.02}, "N": {"coordination": 4.6, "bond_A": 1.95, "bader_charge_e": -2.44}}}, "r²SCAN": {"a_A": 3.315, "c_A": 4.163}, "PBEsol": {"a_A": 3.322, "c_A": 4.164}, "LDA": {"a_A": 3.297, "c_A": 4.121}, "gap_eV": {"r²SCAN+rVV10": 0.56, "r²SCAN": 0.57, "PBEsol": 0.41, "LDA": 0.39, "HSE06": 1.46}, "last_filled_and_first_empty_levels'_shifts_from_the_wurtzite_phase_eV": {"HSE06": [0.98, -0.41]}}, "rock salt": {"search": "PET-MAD relaxed 51 starts, of which 51 kept this phase, and r²SCAN+rVV10 refined 2.", "r²SCAN+rVV10": {"a_A": 4.063, "volume_per_cation_site_A3": 16.77, "by_element": {"Al": {"coordination": 5.9, "bond_A": 2.022, "bader_charge_e": 2.54}, "V": {"coordination": 5.4, "bond_A": 1.961, "bader_charge_e": 2.06}, "Mg": {"coordination": 6.0, "bond_A": 2.106, "bader_charge_e": 1.71}, "N": {"coordination": 5.9, "bond_A": 2.025, "bader_charge_e": -2.45}}}, "r²SCAN": {"a_A": 4.068}, "PBEsol": {"a_A": 4.073}, "LDA": {"a_A": 4.038}, "gap_eV": {"r²SCAN+rVV10": 0.72, "r²SCAN": 0.74, "PBEsol": 0.54, "LDA": 0.5, "HSE06": 1.51}, "last_filled_and_first_empty_levels'_shifts_from_the_wurtzite_phase_eV": {"HSE06": [0.69, -0.65]}}, "zinc blende": {"search": "PET-MAD relaxed 51 starts, of which 51 kept this phase, and r²SCAN+rVV10 refined 2.", "r²SCAN+rVV10": {"a_A": 4.397, "volume_per_cation_site_A3": 21.25, "by_element": {"Al": {"coordination": 3.9, "bond_A": 1.89, "bader_charge_e": 2.49}, "V": {"coordination": 4.0, "bond_A": 1.82, "bader_charge_e": 2.0}, "Mg": {"coordination": 3.9, "bond_A": 2.034, "bader_charge_e": 1.69}, "N": {"coordination": 3.9, "bond_A": 1.894, "bader_charge_e": -2.4}}}, "r²SCAN": {"a_A": 4.402}, "PBEsol": {"a_A": 4.407}, "LDA": {"a_A": 4.372}, "gap_eV": {"r²SCAN+rVV10": 0.79, "r²SCAN": 0.79, "PBEsol": 0.62, "LDA": 0.58, "HSE06": 1.78}, "last_filled_and_first_empty_levels'_shifts_from_the_wurtzite_phase_eV": {"HSE06": [0.77, -0.3]}}}, "r²SCAN+rVV10_structure_of_the_wurtzite_phase": {"cell_A": [[9.386, 0.0, 0.0], [0.0, 10.839, 0.0], [0.0, 0.0, 9.977]], "fractional_positions": {"Al": "0.9995 0.0016 0.0009; 0.1664 0.2489 0.0003; 0.9993 0.1655 0.2503; 0.1633 0.4153 0.2518; 0.9999 0.9999 0.4997; 0.1663 0.2509 0.4976; 0.0005 0.1669 0.7493; 0.1604 0.4143 0.7531; 0.0008 0.4999 0.0007; 0.1616 0.7530 0.0011; 0.0057 0.6633 0.2517; 0.1661 0.9173 0.2523; 0.9982 0.4965 0.5016; 0.1654 0.7519 0.4946; 0.9965 0.6638 0.7500; 0.1668 0.9218 0.7535; 0.3330 0.0014 0.9999; 0.5010 0.2500 0.0012; 0.3329 0.1689 0.2510; 0.4967 0.4132 0.2535; 0.5010 0.2479 0.4988; 0.3346 0.1655 0.7504; 0.3332 0.4950 0.0043; 0.5035 0.7522 0.9966; 0.3291 0.6655 0.2524; 0.5012 0.9213 0.2533; 0.4967 0.7537 0.4952; 0.4990 0.9218 0.7522; 0.6674 0.0014 0.0003; 0.8330 0.2476 0.9999; 0.6683 0.1654 0.2507; 0.6684 0.9996 0.5007; 0.8337 0.2490 0.5007; 0.6653 0.1653 0.7488; 0.8332 0.4159 0.7480; 0.6660 0.5004 0.9943; 0.8339 0.7511 0.9960; 0.8333 0.9216 0.2523; 0.6709 0.4930 0.5029; 0.8383 0.7526 0.4991; 0.6716 0.6659 0.7493; 0.8343 0.9181 0.7505", "Mg": "0.3327 0.0022 0.4988; 0.5030 0.4142 0.7491; 0.3325 0.4993 0.4923; 0.8384 0.4133 0.2505", "V": "0.3311 0.6691 0.7499; 0.6660 0.6680 0.2484", "N": "0.0002 0.9976 0.1901; 0.1652 0.2492 0.1891; 0.9993 0.1644 0.4417; 0.1539 0.4127 0.4384; 0.0001 0.9994 0.6919; 0.1675 0.2509 0.6915; 0.0008 0.1661 0.9392; 0.1670 0.4163 0.9415; 0.0106 0.5066 0.1853; 0.1676 0.7509 0.1890; 0.9993 0.6649 0.4422; 0.1543 0.9119 0.4384; 0.0007 0.5003 0.6941; 0.1678 0.7493 0.6942; 0.9990 0.6680 0.9396; 0.1651 0.9166 0.9433; 0.3339 0.9992 0.1921; 0.5023 0.2490 0.1911; 0.3326 0.1787 0.4358; 0.5130 0.4124 0.4394; 0.3322 0.9981 0.7046; 0.4997 0.2385 0.6870; 0.3337 0.1676 0.9431; 0.5002 0.4177 0.9543; 0.3329 0.5005 0.1950; 0.5024 0.7483 0.1901; 0.3330 0.6789 0.4376; 0.5130 0.9123 0.4384; 0.3199 0.5170 0.7043; 0.4982 0.7478 0.6916; 0.3328 0.6677 0.9376; 0.5010 0.9158 0.9431; 0.6665 0.9978 0.1897; 0.8332 0.2377 0.1861; 0.6692 0.1636 0.4409; 0.8344 0.4148 0.4528; 0.6680 0.9967 0.6923; 0.8333 0.2482 0.6932; 0.6658 0.1656 0.9395; 0.8329 0.4170 0.9427; 0.6569 0.5155 0.1901; 0.8303 0.7479 0.1922; 0.6676 0.6657 0.4321; 0.8337 0.9160 0.4410; 0.6770 0.5077 0.6892; 0.8343 0.7519 0.6894; 0.6674 0.6687 0.9398; 0.8336 0.9163 0.9419"}}, "run_times": ["one phase's search with PET-MAD, and its r²SCAN+rVV10 relaxations in our DFT code, 6 runs (96 atoms): 115 to 202 s each on 8 vCPUs (AMD EPYC, AMD EPYC 9755, Intel Xeon).", "one route's r²SCAN+rVV10 relaxations and elastic bands in our DFT code, with starts and steps from PET-MAD (96 atoms): 842 s on 8 vCPUs (Intel Xeon 6975P-C).", "r²SCAN+rVV10 single points in our DFT code, with a search for lower electronic states and Bader charges (96 atoms): 1,029 s on 8 vCPUs (AMD EPYC 9755).", "the phases, bands and saddle relaxed again in r²SCAN, in our DFT code, with steps from PET-MAD (96 atoms): 480 s on 8 vCPUs (AMD EPYC 9755).", "r²SCAN single points in our DFT code, with a search for lower electronic states (96 atoms): 504 s on 8 vCPUs (AMD EPYC 9755).", "the phases, bands and saddle relaxed again in PBEsol, in our DFT code, with steps from PET-MAD (96 atoms): 287 s on 8 vCPUs (AMD EPYC 9755).", "PBEsol single points in our DFT code, with a search for lower electronic states (96 atoms): 328 s on 8 vCPUs (AMD EPYC 9755).", "the phases, bands and saddle relaxed again in LDA, in our DFT code, with steps from PET-MAD (96 atoms): 377 s on 8 vCPUs (AMD EPYC 9755).", "LDA single points in our DFT code, with a search for lower electronic states (96 atoms): 303 s on 8 vCPUs (AMD EPYC 9755).", "HSE06 single points in our DFT code, with a search for lower electronic states (96 atoms): 107 s on one H100."]}